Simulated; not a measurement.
{"formula": "ZrAgZn17", "space_group": "R3m", "property": "optical response and colour of a metal", "method": {"name": "r²SCAN", "program": "dft", "known_error": "In our tests on 21 metals, its reflectance near 633 nm missed the measured one by 4 percentage points in the median, but by 19 to 28 in copper, TiN and AuAl₂, and in an earlier test by 38 in VN."}, "notes": ["The spectrum is that of independent particles, without local fields or spin–orbit coupling. The free electrons' damping isn't calculated, but taken as 0.1 eV. The transitions between bands are smeared by 0.1 eV, and their lifetimes, which would smooth peaks and dips, are left out.", "A reflectance is a flat surface's at normal incidence, and the colour is that of its mirror reflection in daylight. They and ε are means over polarisations. The film is free-standing and has that mean ε, and the sunlight is AM1.5G. The sphere is far smaller than the wavelength, and a value for a range is a mean over photon energy. The dip is the lowest clear local minimum from 390 to 750 nm, and its place is only rough.", "The lowest plasmon is taken as the first energy at which ε₁ rises through zero with an ε₂ under 2, or under 5 if that zero is sharp. The strongest peak of energy loss can lie far higher. Over 8 eV ε₁ often grazes zero, so the plasmon can be many eV wide, and another zero could have counted. Its energy hasn't been tested against measurement."], "structure": {"cell": {"a": 8.677, "c": 13.098}, "sites": [["Zr", "3a", 0, 0, -0.0001], ["Ag", "3a", 0, 0, 0.2597], ["Zn", "3a", 0, 0, 0.5732], ["Zn", "3a", 0, 0, 0.7701], ["Zn", "9b", 0.1629, 0.8371, 0.1577], ["Zn", "9b", 0.1669, 0.8331, 0.8452], ["Zn", "9b", 0.1685, 0.8315, 0.5096], ["Zn", "18c", 0.0238, 0.3475, 0.3379]], "relaxed_in": "r²SCAN", "starting_structure": "a calculated one from the Alexandria database"}, "values": {"unscreened_plasma_energy_of_free_electrons_eV": 3.5, "least_unscreened_plasma_energy_over_polarisations_eV": 3.22, "polarisation_of_plasmon_and_onset": "along c", "lowest_plasmon_eV": 12.42, "interband_onset_eV": null, "reflectance_percent": {"450 nm": 67, "550 nm": 65, "633 nm": 63, "650 nm": 64}, "permittivity_at_633_nm": {"ε1": -2.1, "ε2": 35}, "dip_in_reflectance": {"wavelength_nm": 630, "reflectance_percent": 63}, "interband_ε2": {"0.5 eV": 96, "0.75 eV": 74, "1 eV": 65, "1.25 eV": 48, "1.5 eV": 41, "2 eV": 35, "3 eV": 22, "5 eV": 4.6}, "plasmonic_quality_−ε1/ε2_at_633_nm": 0.06, "colour_CIELAB": {"L*": 84, "a*": 0, "b*": -2, "C*": 2}, "sunlight_absorbed_by_an_opaque_piece_percent": 33, "daylight_through_a_10_nm_film_percent": 11, "width_of_hyperbolic_range_eV": 0.0, "absorption_of_a_small_sphere_in_water_um2_per_um3": {"400 to 700 nm": 8.5, "700 to 1350 nm": 3.1}, "mean_interband_ε2_from_800_to_2500_nm": 62}, "ground_state": {"method": "r²SCAN", "program": "dft", "energy_above_hull_meV_per_atom": 26, "magnetic_order": "none"}, "notes_on_the_results": {"notes": ["The free electrons' plasma energy is 3.50 eV (3.2 across c and 4.0 along c). The plasmon is given for light polarised along c, where the crystal conducts best. With the transitions between bands, the lowest plasmon lies at 12.42 eV, where that polarisation's ε₁ rises through zero and ε₂, with the free electrons' part, is 0.85.", "For light polarised along c, the ε₂ of the transitions between bands is already over 1 at 0.3 eV, the lowest energy that is looked at, so no onset is given. A clear window, in which it stays under 1 just above the plasmon, is looked for only where the plasmon lies under 5 eV.", "The absorption of a small sphere of it in water has no strong, clear peak between 0.5 and 5 eV, but rises to 65 μm² per μm³ by 5 eV. The sphere's plasmon needs ε₁ near −3.5 and a small ε₂.", "From 0.52 eV to 1.08 eV, ε₁ is negative for one polarisation and positive for another. But to count as hyperbolic it has to be larger in size than ε₂ in both, and no such range is 0.05 eV wide. Within that stretch it comes nearest at 0.64 eV, where ε is 16 + 72i across c and −20 + 91i along c."]}, "run_times": {"this_property": ["r²SCAN single point with independent-particle optics (19 atoms, 200 k-points, 210 bands, k·p interpolation between the k-points): 6.2 min on 4 vCPUs (Intel Xeon)."]}}